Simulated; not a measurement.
{"formula": "Fe6CoPd", "space_group": "R-3m", "property": "relaxed structure and formation energy", "method": {"name": "r²SCAN", "program": "dft", "known_error": "On magnetic metals in our tests, it missed measured formation enthalpies by 0.08 eV per atom and volumes by 2% on average. Its competing phases and elements may have used any of our builds. Put on one zero, their energies agreed within 0.13 meV per atom in nine of ten, but about one magnetic run in fifty ended in another state."}, "notes": ["A learned potential took the relaxation's first steps, and DFT finished it. No distortion of lower symmetry was looked for, except any that an order of spins or orbitals brings, so the crystal may be unstable against one.", "The hull is built from a list of measured and predicted phases of these elements, in the same method. Most of those were relaxed by a learned potential and then loosely by DFT, which in a few left the potential's cell as it was.", "In our tests the cohesive energies of 22 transition metals missed by 0.4 eV per atom on average, and a compound carries its elements' errors in proportion.", "The states at the Fermi level are averaged over about 0.1 eV.", "A label such as Fe1 counts that element's sites, in the structure's order.", "Our list of phases has no other structure of this formula, so none was compared.", "r²SCAN puts the magnetic metals Cr, Fe and Co too low in energy beside many of their compounds, so one that has been made can seem unstable, most of all where that element is among its competing phases. In our tests, the formation energies of CoSb, Co₂P, Zr₂Co, HfCo₂, FeGe, FeSi and Cr₃Si lay about 0.1 to 0.2 eV per atom above measured ones, but those of Pt's alloys with Cr or Fe (CrPt₃, FePt, FePt₃ and Fe₃Pt) lay about as far below.", "r²SCAN can give a metal moments that are too large, or that the real one lacks, and can choose the wrong order."], "structure": {"cell": {"a": 4.096, "c": 20.116}, "sites": [["Fe", "6c", 0, 0, 0.1206], ["Fe", "6c", 0, 0, 0.2503], ["Fe", "6c", 0, 0, 0.3713], ["Co", "3a", 0, 0, 0], ["Pd", "3b", 0, 0, 0.5]], "relaxed_in": "r²SCAN", "before_relaxation": {"source": "a calculated one from the Alexandria database", "space_group": "R-3m", "cell": {"a": 4.109, "c": 20.134}, "sites": [["Fe", "6c", 0, 0, 0.12], ["Fe", "6c", 0, 0, 0.2503], ["Fe", "6c", 0, 0, 0.3713], ["Co", "3a", 0, 0, 0], ["Pd", "3b", 0, 0, 0.5]]}}, "values": {"formation_energy_eV_per_atom": -0.056, "energy_above_hull_meV_per_atom": 46, "cohesive_energy_eV_per_atom": 4.66, "band_gap_eV": 0.0, "states_at_fermi_level_per_eV_per_atom": 0.34, "unenhanced_sommerfeld_coefficient_mJ_per_K2_per_mol_of_atoms": 0.79, "density_g_per_cm3": 8.53, "volume_Å3_per_atom": 12.18, "magnetic_order": "ferromagnetic", "kind_of_order_is_decided_in_this_method": true, "net_moment_μB_per_formula_unit": 19.08, "dimensions_of_bonding": 3, "is_polar": false, "nearest_neighbours_Å": {"Fe–Co": 2.43, "Fe–Fe": 2.43, "Fe–Pd": 2.54}, "neighbours": {"Fe1": "1 Co at 2.43 Å, 7 Fe (3 at 2.48, 1 at 2.61 and 3 at 2.89 Å) and 3 Pd at 2.54 Å", "Fe2": "8 Fe at 2.43 to 2.61 Å, 3 Co at 2.90 Å and 3 Pd at 2.90 Å", "Fe3": "10 Fe at 2.43 to 2.89 Å, 3 Co at 2.48 Å and 1 Pd at 2.59 Å", "Co": "14 Fe (2 at 2.43, 6 at 2.48 and 6 at 2.90 Å)", "Pd": "14 Fe (6 at 2.54, 2 at 2.59 and 6 at 2.90 Å)"}, "lowest_mixture_of_other_formulas": [{"formula": "Fe4Co", "space_group": "I4/mmm", "share_of_atoms": 0.625, "formation_energy_eV_per_atom": -0.109, "structure_is_from": "Alexandria"}, {"formula": "Fe3Pd", "space_group": "P4/nmm", "share_of_atoms": 0.3, "formation_energy_eV_per_atom": -0.07, "structure_is_from": "our own calculations"}, {"formula": "FePd2", "space_group": "I4/mmm", "share_of_atoms": 0.075, "formation_energy_eV_per_atom": -0.161, "structure_is_from": "Alexandria"}], "energy_above_that_mixture_meV_per_atom": 46}, "notes_on_the_results": {"notes": ["The formation energy is relative to ferromagnetic bcc Fe, ferromagnetic fcc Co (lower in r²SCAN than its usual form) and fcc Pd (ferromagnetic in r²SCAN, unlike the real metal; the moments lower that metal by about 10 meV per Pd atom)."]}, "run_times": {"relaxation_and_ground_state": ["The learned potential PET-OMat, first guess at the structure, which DFT may not use (8 atoms): 7 s on 4 vCPUs (AMD EPYC).", "r²SCAN single point, 16 runs (8 atoms): from 15 s (500 k-points, light settings) to 45 s (500 k-points, spin-polarised, light settings) on 4 vCPUs (Intel Xeon), summing to 7.3 min.", "r²SCAN single point, 26 runs (spin-polarised): from 9 s to 44 s (both of those: 16 atoms, 256 k-points, light settings) on 16 vCPUs, summing to 8.8 min.", "r²SCAN relaxation, 4 runs (spin-polarised): from 17 s (16 atoms, 200 k-points, 4 steps) to 4.4 min (16 atoms, 224 k-points, 14 steps) on 16 vCPUs, summing to 5.3 min.", "r²SCAN single point (8 atoms, 500 k-points, spin-polarised, light settings): 88 s on 4 vCPUs (Intel Xeon).", "r²SCAN single point with band energies (8 atoms, 864 k-points, bands at 213 k-points, spin-polarised): 19 s on 16 vCPUs (AMD EPYC).", "Together these used 4.4 vCPU-hours."]}}